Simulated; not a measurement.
{"formula": "PrNi2", "space_group": "Fd-3m", "property": "phonon spectrum", "method": {"name": "harmonic phonons by finite displacements in r²SCAN", "program": "Our DFT code for the forces and phonopy 4.13 for the interpolation, with our own scripts for the force constants and sums", "known_error": "In our tests on crystals that r²SCAN makes metals without moments, the entropy at 298 K was typically 2% from the measured one and at worst 13% too low (13 crystals), the highest optical frequency at Γ, without any longitudinal shift, typically 4% and at worst 14% (14), and the zone's boundary wasn't tested."}, "notes": ["The force constants are from frozen waves at 6 distinct wavevectors, on a superlattice that is at least 14 Å across.", "The electrons are smeared by 0.15 eV, which weakens any anomaly that comes from the Fermi surface.", "The sums over the modes are given whether or not the crystal survives to each temperature, and leave out anharmonicity, thermal expansion and the electrons' part.", "The sums also lack the part of the 4f electrons that are held in the core.", "The k-points can move a metal's low modes far: in our tests a denser mesh raised one by half in one metal, and made a large imaginary one real in another.", "An instability that the Fermi surface causes between the calculated wavevectors could be missed, as could a weak one to a uniform strain.", "The Debye temperature is that of a Debye spectrum with the same mean frequency, and can lie far from the usual one, which rests on the sound waves.", "The dispersion's lines are in the reciprocal axes of the conventional cell, and run from Γ up to the wave that doubles the primitive cell. A point with * is interpolated, which is least sure for the lowest branches, and can make a real mode imaginary.", "Our tests of these vibrations against measurement had no crystal with a partly filled 4f shell in the core.", "The remaining notes are on the crystal's structure and ground state.", "A real form can lie above another if it is made at high pressure or temperature. DFT can also misrank two forms, as r²SCAN puts rutile above anatase, and hcp Co above bcc.", "Pr is calculated as trivalent, with its 4f electrons held in the core, so their moment and levels are left out. Its PAW file is pslibrary's, regenerated with an added f projector that was set by agreement with VASP."], "structure": {"origin_choice": 2, "cell": {"a": 7.301}, "sites": [["Pr", "8a", 0.125, 0.125, 0.125], ["Ni", "16d", 0.5, 0.5, 0.5]], "relaxed_in": "r²SCAN", "starting_structure": "a calculated one from the Materials Project"}, "values": {"has_imaginary_modes": false, "highest_frequency_cm-1": 209, "optical_frequencies_at_gamma_cm-1": [106, 106, 106, 142, 142, 142, 145, 145, 145, 167, 167, 186, 186, 186, 209], "frequencies_at_zone_boundary_cm-1": {"X": [53, 53, 107, 107, 110, 110, 118, 118, 153, 153, 166, 166, 167, 167, 175, 175, 194, 194], "L": [54, 54, 73, 90, 90, 134, 134, 145, 149, 157, 157, 160, 162, 162, 177, 187, 187, 201]}, "dispersion_cm-1": {"(ζ, 0, 0)": {"ζ = 0": [0, 0, 0, 106, 106, 106, 142, 142, 142, 145, 145, 145, 167, 167, 187, 187, 187, 209], "ζ = 1/4*": [24, 24, 46, 106, 106, 113, 134, 140, 140, 145, 147, 147, 167, 170, 187, 187, 190, 208], "ζ = 1/2": [42, 42, 85, 104, 104, 119, 128, 139, 139, 146, 147, 147, 165, 174, 186, 186, 194, 204], "ζ = 3/4*": [51, 51, 104, 104, 105, 108, 128, 128, 147, 148, 158, 158, 160, 175, 181, 181, 196, 197], "ζ = 1": [53, 53, 107, 107, 110, 110, 118, 118, 153, 153, 166, 166, 167, 167, 175, 175, 194, 194]}, "(ζ, ζ, 0)": {"ζ = 0": [0, 0, 0, 106, 106, 106, 142, 142, 142, 145, 145, 145, 167, 167, 187, 187, 187, 209], "ζ = 1/4*": [30, 33, 64, 105, 107, 113, 133, 135, 143, 146, 147, 148, 167, 171, 186, 186, 191, 207], "ζ = 1/2": [47, 49, 88, 101, 109, 119, 131, 140, 142, 147, 150, 161, 166, 176, 180, 182, 190, 200], "ζ = 3/4*": [51, 54, 89, 104, 112, 115, 131, 138, 150, 153, 154, 164, 171, 173, 176, 176, 189, 195], "ζ = 1": [53, 53, 107, 107, 110, 110, 118, 118, 153, 153, 166, 166, 167, 167, 175, 175, 194, 194]}, "(ζ, ζ, ζ)": {"ζ = 0": [0, 0, 0, 106, 106, 106, 142, 142, 142, 145, 145, 145, 167, 167, 187, 187, 187, 209], "ζ = 1/8*": [20, 20, 41, 106, 106, 111, 138, 138, 140, 145, 147, 147, 168, 168, 187, 187, 189, 208], "ζ = 1/4*": [36, 36, 73, 103, 103, 115, 135, 135, 144, 146, 148, 148, 169, 169, 186, 186, 190, 206], "ζ = 3/8*": [49, 49, 77, 95, 95, 132, 134, 134, 145, 152, 152, 157, 166, 166, 184, 186, 186, 203], "ζ = 1/2": [54, 54, 73, 90, 90, 134, 134, 145, 149, 157, 157, 160, 162, 162, 177, 187, 187, 201]}}, "density_of_states": {"bin_width_cm-1": 20, "percent_of_modes": [0, 1, 10, 1, 7, 11, 13, 21, 19, 15, 2]}, "mean_frequency_cm-1": 137, "mean_frequency_by_element_cm-1": {"Pr": 104, "Ni": 154}, "debye_temperature_of_the_mean_frequency_K": 263, "widest_gap_cm-1": 0, "zero_point_energy_meV_per_atom": 25.5, "vibrational_free_energy_meV_per_atom": {"50 K": 25, "100 K": 20, "200 K": -2, "298 K": -36, "600 K": -183, "1000 K": -438}, "vibrational_entropy_J_per_K_mol_atoms": {"50 K": 4.4, "100 K": 13.8, "200 K": 28.2, "298 K": 37.5, "600 K": 54.6, "1000 K": 67.3}, "isochoric_heat_capacity_J_per_K_mol_atoms": {"50 K": 8.7, "100 K": 18.0, "200 K": 22.8, "298 K": 24.0, "600 K": 24.7, "1000 K": 24.9}, "isochoric_specific_heat_at_298_K_J_per_g_K": 0.278, "mean_on_site_force_constant_N_per_m": {"Pr": 107, "Ni": 86}, "rms_displacement_along_one_axis_at_298_K_Å": {"Pr": 0.1, "Ni": 0.088}, "rms_displacement_along_one_axis_at_0_K_Å": {"Pr": 0.038, "Ni": 0.045}}, "measured": ["Measured: heat capacity 77.62 J/(mol K) (298.15 K).", "Measured: heat capacity 77.62 J/(mol K), or 25.87 J/(K·mol of atoms) (298.15 K).", "Measured: standard entropy 136.58 J/(mol K) (298.15 K, heat capacity integration).", "Measured: standard entropy 136.58 J/(mol K), or 45.527 J/(K·mol of atoms) (298.15 K, heat capacity integration)."], "ground_state": {"method": "r²SCAN", "program": "our DFT code", "energy_above_hull_meV_per_atom": 32, "magnetic_order_without_4f_moments": "none"}, "notes_on_the_results": {"notes": ["The zone's boundary is listed only where a wave doubles the cell. The softest mode there has 99% of its kinetic energy on Pr, and moves the atoms mostly across the wavevector. Pr moves furthest.", "The spectrum has no gap wider than 6 cm⁻¹.", "The remaining notes are on the crystal's structure and ground state.", "The crystal lies 32 meV per atom above another structure of this formula, one from Alexandria in space group P6/mmm."]}, "run_times": {"this_property": ["Our DFT code, r²SCAN single point (6 atoms, 1,024 k-points): 16 s on 4 vCPUs (Intel Xeon).", "Our DFT code, r²SCAN single point, 14 runs: from 33 s (6 atoms, 1,024 k-points) to 4.9 min (24 atoms, 256 k-points) on 16 vCPUs (Intel Xeon), summing to 28 min.", "phonopy, phonon spectrum and thermal properties from given force constants (6 atoms): 2 s on 4 vCPUs (Intel Xeon).", "phonopy, phonon density of states from given force constants (6 atoms): 2 s on 4 vCPUs (Intel Xeon).", "phonopy, phonon dispersion from given force constants (6 atoms): 1 s on 4 vCPUs (Intel Xeon).", "Together these used 7.6 vCPU-hours."]}}